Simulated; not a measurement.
{"property": "capture of carriers at a defect's level", "host": "β-Ga₂O₃", "formula": "Ga2O3", "space_group": "C2/m", "defect": "F on a site of O next to N on a site of O", "symbol": "F_O–N_O", "level": "(+1/0)", "lies_on": "site 1 of O's 3 kinds (3 Ga at a mean 1.91 Å in the crystal) and site 2 of O's 3 kinds (4 Ga at a mean 2.01 Å in the crystal)", "method": "Every value is calculated by DFT, and not measured, in our plane-wave PAW DFT code. Each is under its method's name: the screened hybrid HSE06; DD-r²SCAN, which is r²SCAN with a share of 1/ε∞ = 0.265 of unscreened exact exchange; the middle-range hybrid HISS; or plain r²SCAN, whose gap is too narrow. The cell has 170 sites, on r²SCAN's lattice, with one mean-value k-point and smooth cutoffs centred on 510 eV (HSE06 and HISS) and 570 eV (DD-r²SCAN and r²SCAN). Each charge's start came from a search of many sites, shapes and spins in r²SCAN and HSE06, on an earlier build. HSE06 relaxed those starts. To find two states that a downhill path joins, one charge's structure is then given the other charge and relaxed. Each method relaxed both states at those spins, and followed each along the line through the minima, with closed shells kept unpolarised. Lower electronic states were searched for at both minima's structures, and not at the other points. The points take a looser SCF tolerance than the default, which moved a test's energy by under 0.2 meV. Where the carrier leaves its orbital on the defect, the difference of the two curves is extended as a straight line. Levels have Kumagai and Oba's correction (Phys. Rev. B 89, 195205), and count from that method's own band edges. The ions beyond the cell are added, as a second vibration that a point charge displaces, to the relaxation energies, Huang–Rhys factors, light, barriers and cross-sections. Cross-sections follow Alkauskas, Yan and Van de Walle (Phys. Rev. B 90, 075202), on each method's anharmonic curves. All take HSE06's electron–phonon coupling with the bands within 26 meV of the edge, uncorrected for the cell's charge, and a point charge's Sommerfeld factor at HSE06's harmonic mean mass. That analysis is by our own code. There is no spin–orbit coupling, dispersion term, vibrational entropy or narrowing of the gap by vibrations.", "lab_check": {"result": "This kind missed most of the marks that were set before it was compared with measurements. Only its levels passed. The figures are HSE06's, mostly for Si, Ge and GaN, and no gate oxide or silicon nitride was checked.", "levels": "Passed in HSE06 and DD-r²SCAN, and missed in the other two. 55 of 57 were found, and missed by 0.13 eV on average (10% of the gap), and by up to 0.67. DD-r²SCAN's missed by 0.13, HISS's by 0.18 and r²SCAN's by 0.28. Differences within a host missed by 0.14 eV, which is 90% of their mean size, though those over 0.2 eV had the right sign in 93% of pairs. The only three in oxides (Ga₂O₃ and ZnO) were all about 0.4 eV too shallow (34 to 71% of their depth). HSE06's gaps of GaN and AlN are 8% too narrow, and the other hybrids' 5 to 16% too wide. Oxides' gaps may be further off.", "relaxation_energies": "Missed. 20 were too large by 0.17 eV on average (53% of the measured mean), as an offset and not a factor, and the other hybrids' were larger still. In GaN about 0.07 eV of that comes from how the measured ones are defined. Changes within a host were good to 28%, and those over 0.1 eV had the right sign in 96% of pairs. Ten phonon energies were 37% too low, largely as they leave out the ions beyond the cell.", "light": "Missed. All 16 energies were too low, by 0.45 eV on average (17%; DD-r²SCAN's missed by 12% and HISS's by 11%) and by up to 1.3 in ZnO, though changes over 0.2 eV within a host all had the right sign. Ten widths in GaN were within 11% on average, but their order was unreliable.", "cross_sections": "Missed badly. 30 of 44 got a value. The 16 that release under three times their relaxation energy were off by a median factor of 10, and by up to 10⁵. The other 14 were off by a median factor of about 6,000, and by up to 10¹⁰ or more, nearly all too low, as were all 7 at attractive centres.", "barriers": "Missed. The cross-sections' own had a value for only 11, which missed by 0.02 eV on average, or as much as their size. Of the 16 classical barriers on the curves, 8 were under 0.1 eV, and the rest were 0.12 to 2.3 eV. So a high barrier or a small cross-section here doesn't show that the real capture is slow."}, "known_error": "A random sample, of 69 levels of 25 defects, was repeated in HSE06 in a cell about twice as large, at one k-point. In gaps over 2 eV the levels moved by 0.3% of the gap on average, the relaxation energies by 1.5% of their mean and the barriers by 5% of theirs. In narrower gaps those were 1.3%, 7% and 27%, the last mostly in a few cases. Cross-sections typically moved under twofold, but at worst by over 10⁵ (in Ge). By the later, fuller set of those repeats, about one in nine distances between the minima, and one in seven Huang–Rhys factors, moved by 10% or more. Searching 26 crossings in all coordinates changed their barriers by about 20% of their mean, and lowered 5 by over 0.1 eV. In a small cell, VASP's HSE06 repeated 172 sums of the two relaxation energies to 0.3% of their mean in the wider gaps, and to 0.5% in the narrower. In one more it ended in another electronic state, and was 55% higher. A barrier that rests on an extended curve is rough. Searching 61 defects again, with three times the random moves, found a lower state at 7 of their 183 stable charges (4%).", "definitions": "Q is the mass-weighted distance along the straight line from the higher charge's minimum (x = 0) to the lower's (x = 1). A charge's relaxation energy is its energy at the other's structure above its own minimum. Its phonon energy is from the cell's curvature along Q about that minimum, and its Huang–Rhys factor counts the phonons in its relaxation. A barrier on the curves is the least classical energy at which the two states meet, with the carrier at its band's edge. Tunnelling or a crossing off the line can make a real activation energy far lower, and a repulsive centre's field adds to it. Marcus's is (released − λ)²/4λ, for the mean relaxation energy λ, where the two are within twofold. A capture is inverted if it releases more than the final charge's relaxation energy. Light's energies are vertical ones, between the level and that band's edge. They're given where they lie in the gap and both charges keep the carrier on the defect, and don't show that it glows. A width is at half height, for a Gaussian. It takes one vibration along the line for all those in the cell, and so is narrower than they would give wherever soft and stiff ones both take part. A cross-section is for direct capture by many phonons alone, into one final structure, and is the coefficient over √(3kT/m), with the density-of-states mass. It leaves out capture through excited or hydrogen-like states, other vibrations, Auger capture and light, so a real one can be far larger. The carrier is taken to be in its band, though many oxides trap holes by themselves. A host's atom between the sites, with an empty site beside it, has sometimes just swung aside by about 1 Å, with its bonds whole. A small v is a vacancy.", "notes_with_values_in_HSE06_unless_they_name_another_method": ["In this host HSE06 traps a hole with no defect, about 0.24 eV from its band's edge. So a defect binds one only by as much as its level is deeper than that.", "Some of these results are doubtful; see the notes after them."], "band_gap_eV": {"HSE06": 4.21, "DD-r²SCAN": 5.54, "HISS": 5.39, "r²SCAN": 3.02}, "level_above_valence_band_eV": {"HSE06": 1.18, "DD-r²SCAN": 2.0, "HISS": 1.86, "r²SCAN": 0.43}, "distance_between_the_minima_u½Å": {"HSE06": 2.99, "DD-r²SCAN": 3.17, "HISS": 3.28, "r²SCAN": 2.73}, "longest_move_of_an_atom_Å": {"HSE06": 0.23, "DD-r²SCAN": 0.25, "HISS": 0.26, "r²SCAN": 0.21}, "part_of_each_relaxation_energy_from_ions_beyond_the_cell_eV": 0.3, "states": [{"charge": 1, "net_spin_μB": 1, "structure_in_HSE06": "One F lies on a 3-fold site of O, with 3 Ga at 1.88 to 2.25 Å. One N lies on a 4-fold site of O, with 4 Ga at 1.92 to 2.39 Å. Those two atoms are 2.68 Å apart.", "relaxation_is_a_rough_one_from_an_extended_curve_in": "r²SCAN", "relaxation_energy_eV": {"HSE06": 1.2, "DD-r²SCAN": 1.42, "HISS": 1.51, "r²SCAN": 0.89}, "phonon_energy_meV": {"HSE06": 30, "DD-r²SCAN": 30, "HISS": 31, "r²SCAN": 28}, "Huang_Rhys_factor": {"HSE06": 34.0, "DD-r²SCAN": 40.0, "HISS": 43.0, "r²SCAN": 25.0}}, {"charge": 0, "net_spin_μB": 0, "structure_in_HSE06": "One F lies on a 3-fold site of O, with 3 Ga at 1.87 to 2.27 Å. One N lies on a 4-fold site of O, with 4 Ga at 1.88 to 1.96 Å. Those two atoms are 2.73 Å apart.", "relaxation_energy_eV": {"HSE06": 1.56, "DD-r²SCAN": 1.69, "HISS": 1.77, "r²SCAN": 1.37}, "phonon_energy_meV": {"HSE06": 41, "DD-r²SCAN": 41, "HISS": 41, "r²SCAN": 40}, "Huang_Rhys_factor": {"HSE06": 35.0, "DD-r²SCAN": 38.0, "HISS": 39.0, "r²SCAN": 30.0}}], "electron_capture": {"reaction": "F_O–N_O(+1) + e⁻ → F_O–N_O(0)", "centre": "attractive", "energy_released_eV": {"HSE06": 3.03, "DD-r²SCAN": 3.54, "HISS": 3.53, "r²SCAN": 2.59}, "Marcus's_barrier_eV": {"HSE06": 0.49, "DD-r²SCAN": 0.63, "HISS": 0.54, "r²SCAN": 0.47}, "emitted_light_eV": {"HSE06": 1.47, "DD-r²SCAN": 1.84, "HISS": 1.76, "r²SCAN": 1.22}, "its_width_at_0_K_eV": {"HSE06": 0.59, "DD-r²SCAN": 0.59, "HISS": 0.6, "r²SCAN": 0.57}, "absorbed_light_that_frees_the_carrier_eV": {"DD-r²SCAN": 4.95, "HISS": 5.04}, "doubts_on_the_cross_section": "An attractive centre often captures much faster through its hydrogen-like states.", "direct_multiphonon_cross_section_at_300_K_cm²": {"HSE06": 1.8e-19, "DD-r²SCAN": 1.1e-21, "HISS": 4e-21, "r²SCAN": 2.9e-18}, "its_range_among_the_hybrids_in_decades": 2.2, "in_HSE06": {"coupling_eV_per_u½Å": 0.0062, "coupling_taken_at": "F_O–N_O(0)", "Sommerfeld_factor_at_300_K": 7.7, "coefficient_at_300_K_cm³_per_s": 4.1e-12, "cross_section_cm²": {"150 K": 3.1e-20, "450 K": 9.3e-19}, "its_activation_energy_near_300_K_eV": 0.1}}, "hole_capture": {"reaction": "F_O–N_O(0) + h⁺ → F_O–N_O(+1)", "centre": "neutral", "energy_released_eV": {"HSE06": 1.18, "DD-r²SCAN": 2.0, "HISS": 1.86, "r²SCAN": 0.43}, "barrier_rests_on_an_extended_curve_in": "DD-r²SCAN, HISS and r²SCAN", "barrier_on_the_curves_eV": {"HSE06": 0.0, "HISS": 0.03, "r²SCAN": 0.08}, "Marcus's_barrier_eV": {"HSE06": 0.01, "DD-r²SCAN": 0.03, "HISS": 0.01, "r²SCAN": 0.11}, "emitted_light_eV": {"DD-r²SCAN": 0.59, "HISS": 0.35}, "absorbed_light_that_frees_the_carrier_eV": {"HSE06": 2.74, "DD-r²SCAN": 3.7, "HISS": 3.63, "r²SCAN": 1.81}, "direct_multiphonon_cross_section_at_300_K_cm²": {"HSE06": 2.2e-15, "DD-r²SCAN": 2.3e-16, "HISS": 1e-15, "r²SCAN": 1.1e-16}, "its_range_among_the_hybrids_in_decades": 1.0, "in_HSE06": {"coupling_eV_per_u½Å": 0.0071, "coupling_taken_at": "F_O–N_O(+1)", "Sommerfeld_factor_at_300_K": 1.0, "coefficient_at_300_K_cm³_per_s": 1.3e-08, "cross_section_cm²": {"150 K": 3.4e-15, "450 K": 1.6e-15}, "its_activation_energy_near_300_K_eV": -0.02}}, "agreement_between_methods": {"the_level_lies": {"in the gap's lower half": "HSE06, DD-r²SCAN, HISS and r²SCAN"}, "the_lower_barrier_on_the_curves_is": {"the hole's": "HSE06, DD-r²SCAN, HISS and r²SCAN"}, "the_electron's_capture_is": {"inverted": "HSE06, DD-r²SCAN, HISS and r²SCAN"}, "the_hole's_capture_is": {"not inverted": "HSE06 and r²SCAN", "inverted": "DD-r²SCAN and HISS"}, "range_of_λ_among_the_hybrids_as_percent_of_its_mean": 17}, "atoms_in_HSE06": {"orbital_that_takes_the_carrier": "By Löwdin's projections at x = 0.5 and one k-point, which can make like atoms differ, it has 62% on N1 (mostly p), and 1% on the half of the atoms that is furthest from the defect.", "bonds_and_near_distances_that_change_most_Å_from_+1_to_0": ["Ga5–N1 2.391 → 1.964", "O2–Ga5 2.039 → 2.144", "O1–Ga5 2.041 → 2.146", "O5–Ga5 1.864 → 1.965", "O2–Ga7 2.142 → 2.058", "Ga6–O1 2.131 → 2.051"], "columns": "atom | place at x = 0, in Å from the defect's middle | move to x = 1, in Å | moments at x = 0 and 1, in μB | Bader charges likewise", "nearest_atoms": ["F1 | 0.36 0.00 -1.29 | 0.03 0.00 -0.02 | 0.00 0.00 | -0.81 -0.81", "N1 | -0.36 0.00 1.29 | 0.20 0.00 0.09 | 0.71 0.00 | -1.21 -1.64", "Ga1 | -0.22 0.00 -3.08 | 0.01 0.00 0.00 | 0.00 0.00 | 2.01 2.01", "Ga2 | -1.56 0.00 2.79 | 0.07 0.00 -0.08 | 0.03 0.00 | 1.92 1.90", "Ga3 | -0.10 1.63 0.20 | 0.01 -0.04 0.05 | 0.02 0.00 | 2.01 1.99", "Ga4 | -0.09 -1.63 0.20 | 0.00 0.04 0.05 | 0.02 0.00 | 2.01 1.99", "Ga5 | 1.87 0.00 2.15 | -0.23 0.00 0.00 | 0.04 0.00 | 2.02 1.99", "O1 | 1.85 1.48 0.74 | 0.04 0.11 -0.02 | 0.03 0.00 | -1.33 -1.35", "O2 | 1.85 -1.48 0.74 | 0.03 -0.12 -0.01 | 0.02 0.00 | -1.33 -1.35", "O3 | 1.36 -1.49 3.28 | 0.01 -0.06 0.04 | 0.02 0.00 | -1.33 -1.34", "O4 | 1.36 1.49 3.28 | 0.01 0.06 0.04 | 0.02 0.00 | -1.33 -1.34", "Ga6 | 1.71 3.05 2.17 | 0.01 0.00 -0.01 | 0.00 0.00 | 2.05 2.05", "Ga7 | 1.71 -3.06 2.18 | 0.01 0.00 -0.01 | 0.00 0.00 | 2.05 2.05", "O5 | 3.70 -0.01 2.50 | -0.12 0.00 -0.03 | 0.00 0.00 | -1.34 -1.33"]}, "curves_in_HSE06": {"columns": "x | Q in u½Å | the cell's energy in eV above its own minimum, of F_O–N_O(+1) | of F_O–N_O(0). Brackets mark a point that the curve leaves out, as one charge's electrons are changing their state there or before it, and a dash one that wasn't obtained.", "points": ["-1.62 | -4.83 | 2.606 | 6.456", "-1.20 | -3.57 | 1.406 | 4.817", "-0.79 | -2.36 | 0.606 | 3.417", "-0.39 | -1.16 | 0.144 | 2.220", "0.00 | 0.00 | 0.000 | 1.262", "0.25 | 0.75 | 0.058 | 0.760", "0.50 | 1.49 | 0.232 | 0.365", "0.75 | 2.24 | 0.516 | 0.099", "1.00 | 2.99 | 0.905 | 0.000", "1.30 | 3.89 | (1.444) | 0.185", "1.53 | 4.58 | – | 0.642", "1.75 | 5.24 | – | 1.450", "1.96 | 5.86 | – | 2.661"]}, "host_crystal": {"primitive_cell_Å": ["0.0000 3.0398 0.0000", "-1.3888 0.0000 5.6410", "6.1283 -1.5199 0.0022"], "supercell_matrix": [[-2, -2, -1], [-4, 1, 0], [1, -1, -2]], "nearest_image_Å": 12.6, "means_over_directions_in_r²SCAN": {"optical_permittivity": 3.78, "static_permittivity": 11.0, "mean_longitudinal_optical_phonon_meV": 80}, "masses_of_one_band_and_valley_in_HSE06": {"electron": {"density_of_states": 0.27, "harmonic_mean": 0.27}, "hole": {"density_of_states": 3.7, "harmonic_mean": 3.6}}}, "notes_on_the_results": {"notes_with_values_in_HSE06_unless_they_name_another_method": ["This F_O–N_O(+1) lies 0.63 eV above the lowest that was found at that charge, which lies on site 1 of O's 3 kinds (3 Ga at a mean 1.91 Å in the crystal) and site 3 of O's 3 kinds (3 Ga at a mean 1.87 Å in the crystal). The level between the two charges' lowest states, which needs a change of site, is at 1.81 eV from the valence band's edge."]}, "run_times": ["HSE06 relaxation and search for lower electronic states in our DFT code, 4 runs (170 atoms): 21 to 46 s each on one H100.", "HSE06 in our DFT code: both charges' relaxations, the points of both curves, and the searches for lower electronic states (170 atoms): 180 s on one H100.", "HSE06 relaxation of the perfect supercell, and band edges in the primitive cell, in our DFT code (170 atoms): 19 s on one H200.", "HSE06 electron–phonon couplings with the band edges in our DFT code (170 atoms): 158 s on one H100.", "DD-r²SCAN in our DFT code: both charges' relaxations, the points of both curves, and the searches for lower electronic states (170 atoms): 308 s on one H100.", "DD-r²SCAN relaxation of the perfect supercell, and band edges in the primitive cell, in our DFT code (170 atoms): 23 s on one H200.", "HISS in our DFT code: both charges' relaxations, the points of both curves, and the searches for lower electronic states (170 atoms): 258 s on one H100.", "HISS relaxation of the perfect supercell, and band edges in the primitive cell, in our DFT code (170 atoms): 51 s on one H200.", "r²SCAN in our DFT code: both charges' relaxations, the points of both curves, and the searches for lower electronic states (170 atoms): 967 s on 32 vCPUs (AMD EPYC 9755).", "r²SCAN relaxation of the perfect supercell, and band edges in the primitive cell, in our DFT code (170 atoms): 30 s on 32 vCPUs (AMD EPYC)."]}